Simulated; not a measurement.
{"formula": "InGaAs2", "space_group": "P-4m2", "property": "self-trapping of a carrier as a small polaron", "of": {"carrier": "hole"}, "method": {"name": "r²SCAN+rVV10 supercell at one k-point, searched from several distortions in PBEsol, with the carrier's self-interaction avoided by taking its energy from an orbital of the distorted, neutral cell and its forces from a run with a twentieth of it", "program": "VASP 6.6.1, with our DFT code for the permittivities", "known_error": "In 34 cases in oxides and halides, of which only three were free holes, it agreed with measurement on whether a carrier traps itself."}, "notes": ["A starting distortion around a single atom was calculated for As and In, and for no other element."], "caution": "The crystal's structure or ground state is in some doubt; see the notes after the results.", "values": {"trapping_energy_eV": 0.0}, "structure": {"cell": {"a": 4.136, "c": 5.898}, "sites": [["In", "1a", 0, 0, 0], ["Ga", "1c", 0.5, 0.5, 0.5], ["As", "2g", 0, 0.5, 0.2702]], "relaxed_in": "r²SCAN+rVV10", "starting_structure": "a calculated one from the Materials Project"}, "ground_state": {"method": "r²SCAN+rVV10", "program": "our DFT code", "energy_above_hull_meV_per_atom": 23, "magnetic_order": "none"}, "notes_on_the_results": {"notes": ["The supercell has 48 atoms, and its images lie 11.0 Å apart. In that cell, at one mean-value k-point, away from Γ, VASP relaxed two starting distortions with PBEsol, in which none bound the hole, and then the likeliest of them with r²SCAN+rVV10. In r²SCAN+rVV10, at that k-point, the undistorted cell's highest filled orbital is 71% on As, 20% on In and 9% on Ga, counting only what lies within spheres about the atoms.", "No self-trapped hole was found. From the likeliest starting structure it spread too far to count as localised in both functionals, even when the forces that it exerts on the atoms were artificially increased. So the trapping energy is given as 0. A large polaron, wider than the cell, isn't ruled out.", "The remaining notes are on the crystal's structure and ground state.", "Another structure of this formula, one from Alexandria in space group I-42d, lies 15 meV per atom below the crystal.", "In r²SCAN+rVV10, a gap as narrow as this crystal's is often half the real one, or less."]}, "run_times": {"this_property": ["Our DFT code, r²SCAN single point, 2 runs (4 atoms): 5 s (96 k-points) and 10 s (392 k-points) on 4 vCPUs (AMD EPYC).", "Our DFT code, r²SCAN single point with band energies, 3 runs (4 atoms, 216 k-points): from 6 s (bands at 3 k-points) to 14 s (bands at 138 k-points) on 4 vCPUs (AMD EPYC), summing to 27 s.", "Our DFT code, r²SCAN DFPT Γ-point phonons, permittivity and Born charges with their ground state (4 atoms, 392 k-points, further k-points of its own for the field's response): 38 s on 16 vCPUs (AMD EPYC)."]}}